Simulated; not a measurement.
{"formula": "CoFe2O4", "space_group": "Fd-3m", "property": "quasiparticle band gap", "method": {"name": "G₀W₀ from HSE06, without phonons or spin–orbit coupling, but for the values that name the coupling", "program": "VASP 6.6.1", "known_error": "In our tests on 15 magnetic insulators of 3d metals, G₀W₀ from HSE06 was within 0.45 eV of the measured gap, mostly an optical one, in five of divalent manganese, and 0.8 to 1.8 eV too wide in the others, but in one more, which r²SCAN leaves nearly without a gap, it was 1.1 eV too narrow."}, "notes": ["The least direct gap is taken within one spin.", "VASP gives the quasiparticle levels, in the ground state's magnetic order, and our own scripts extrapolate them in k-points and basis and interpolate them between k-points.", "The remaining notes are on the crystal's structure and ground state.", "r²SCAN+U can choose the wrong magnetic order, or give one to a crystal that really has none."], "caution": "The crystal's structure or ground state is in some doubt; see the notes after the results.", "structure": {"origin_choice": 2, "cell": {"a": 8.453}, "sites": [["Co", "8a", 0.125, 0.125, 0.125], ["Fe", "16d", 0.5, 0.5, 0.5], ["O", "32e", 0.2598, 0.2598, 0.2598]], "relaxed_in": "r²SCAN+U (U = 2.3 eV on Co and 2.5 eV on Fe)", "starting_structure": "a calculated one from the Materials Project"}, "values": {"band_gap_eV": 2.39, "gap_type": "between opposite spins", "valence_top_at": "Γ", "conduction_bottom_at": "Γ", "least_direct_gap_eV": 3.3, "least_direct_gap_at": "Γ", "numerical_error_eV": 0.14, "band_gap_with_spin_orbit_eV": 2.4, "band_gap_in_HSE06_eV": 1.68, "distance_between_the_two_spins'_valence_tops_eV": 0.91, "distance_between_the_two_spins'_conduction_bottoms_eV": 2.13, "quasiparticle_weight_at_valence_top": 0.75, "quasiparticle_weight_at_conduction_bottom": 0.74}, "ground_state": {"method": "r²SCAN+U", "program": "our DFT code", "energy_above_hull_meV_per_atom": 11, "band_gap_eV": 0.94, "magnetic_order": "ferrimagnetic"}, "notes_on_the_results": {"notes": ["The d orbitals of Co and Fe are filled as in the ground state, but neither HSE06 nor G₀W₀ has a U.", "The valence top is in the majority spin, and the conduction bottom in the other.", "The valence top of the majority spin lies 0.91 eV above the other spin's, and the conduction bottom of the minority spin lies 2.13 eV below the other spin's. The two bottoms lie 2.23 eV apart in r²SCAN+U and 2.59 eV apart in HSE06.", "By their charge within the atoms' spheres, the states at the top are 42% O p, 36% Co d and 15% Fe d, and those at the bottom 80% Fe d. Those at the other spin's bottom are 23% O s. At the other spin's bottom, most of the charge lies between the spheres. In these runs HSE06's own gap is 1.68 eV. The electrons' permittivity ε∞, in the RPA on HSE06's orbitals, is 4.3 on the finest mesh, and 4.5 on the one before. The quasiparticles' weights Z are 0.75 at the top and 0.74 at the bottom.", "Convergence: meshes of 4 and 32 k-points, with the screening and the empty bands cut off at 100 eV, put the two edge states 2.52 eV apart. Extrapolating the mesh changes that by 0.00 eV, and extrapolating the basis by −0.14 eV. These steps are numerical, and only their sum is G₀W₀'s gap. The basis's effect was found by G₀W₀ from r²SCAN+U on a coarse mesh, with cutoffs of up to 370 eV, and carried to these states by a fit on their orbitals. The gap's numerical error is about ±0.14 eV, mostly from the basis. The error of the conduction bottoms' distance is about ±0.12 eV.", "With spin–orbit coupling and the spins along c, the gap is 2.40 eV and the two spins' conduction bottoms lie 2.12 eV apart. The shifts are those of like states in self-consistent r²SCAN+U, at the edges' k-points and others near them in energy. That run has a U of 4 eV, starts from the collinear filling of the d orbitals, and tries no other.", "The remaining notes are on the crystal's structure and ground state.", "The crystal lies 11 meV per atom above another structure of this formula, one from the Materials Project in space group Imma."]}, "run_times": {"this_property": ["Our DFT code, r²SCAN+U single point with band energies (14 atoms, 7×7×7 k-mesh, bands at 2 k-points, spin-polarised): 14 s on 4 vCPUs (AMD EPYC)."]}}